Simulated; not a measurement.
{"formula": "Rb4SrNp3O12", "space_group": "Im-3m", "property": "relaxed structure and formation energy", "method": {"name": "r²SCAN+U (U = 1 eV on Np)", "program": "dft", "known_error": "On 18 oxides and halides of Np and Pu in our tests, each left out of the fit of its elements' energies, it missed measured formation enthalpies by 0.04 eV per atom on average, but, partly against estimated enthalpies, it put some halides 0.05 to 0.27 too low."}, "notes": ["A learned potential took the relaxation's first steps, and DFT finished it. No distortion of lower symmetry was looked for, except any that an order of spins or orbitals brings, so the crystal may be unstable against one.", "The values with spin–orbit coupling rest on a further run, with no atom moved and the spins started along c. All the others leave it out.", "The hull is built from a list of measured and predicted phases of these elements, in the same method. Most of those were relaxed by a learned potential and then loosely by DFT, which in a few left the potential's cell as it was.", "The energies of the metals with a U, and of O₂, F₂ and Cl₂, each have a shift that is fitted to measured formation enthalpies.", "A label such as O1 counts that element's sites, in the structure's order.", "The formation energy is relative to bcc Rb, fcc Sr (ferromagnetic in r²SCAN, unlike the real metal; the moments lower that metal by about 8 meV per Sr atom), Np's fitted energy and O₂'s fitted energy.", "Our list of phases has no other structure of this formula, so none was compared.", "The moments on neptunium are the spins alone, without the orbital moment, which opposes the spin and is usually as large or larger. The real moments on neptunium, and their order, may be quite different, or they may vanish.", "Neptunium has no stable isotope, so this crystal is radioactive.", "The formation energy isn't corrected for spin–orbit coupling.", "In our tests on NpO₂ and PuO₂, the gap in r²SCAN+U was 0.9 to 1.4 eV too narrow (against the measured gaps in McCleskey et al., J. Appl. Phys. 113, 013515, 2013).", "With spin–orbit coupling a gap in r²SCAN+U is usually too narrow, so it needn't be nearer the real one than the gap without.", "r²SCAN+U can choose the wrong magnetic order, or give one to a crystal that really has none."], "caution": "Some of these results are doubtful; see the notes after them.", "structure": {"cell": {"a": 8.713}, "sites": [["Rb", "8c", 0.25, 0.25, 0.25], ["Sr", "2a", 0, 0, 0], ["Np", "6b", 0, 0.5, 0.5], ["O", "12d", 0.25, 0, 0.5], ["O", "12e", 0.2812, 0, 0]], "relaxed_in": "r²SCAN+U (U = 1 eV on Np)", "before_relaxation": {"source": "a calculated one from the Alexandria database", "space_group": "Im-3m", "cell": {"a": 8.796}, "sites": [["Rb", "8c", 0.25, 0.25, 0.25], ["Sr", "2a", 0, 0, 0], ["Np", "6b", 0, 0.5, 0.5], ["O", "12d", 0.25, 0, 0.5], ["O", "12e", 0.2808, 0, 0]]}}, "values": {"formation_energy_eV_per_atom": -2.834, "energy_above_hull_meV_per_atom": 0, "band_gap_eV": 2.37, "density_g_per_cm3": 6.69, "volume_Å3_per_atom": 16.54, "magnetic_order": "antiferromagnetic", "kind_of_order_is_decided_in_this_method": true, "net_moment_μB_per_formula_unit": 0.0, "band_gap_with_spin_orbit_eV": 1.52, "dimensions_of_bonding": 3, "is_polar": false, "nearest_neighbours_Å": {"Np–O": 1.91, "Sr–O": 2.45, "Rb–O": 3.08}, "neighbours": {"Rb": "12 O (6 at 3.08 and 6 at 3.09 Å) [RbO₁₂ cuboctahedron]", "Sr": "6 O at 2.45 Å [SrO₆ octahedron]", "Np": "6 O (2 at 1.91 and 4 at 2.18 Å, the nearest two 180° apart) [NpO₆ octahedron, uneven bonds]", "O1": "2 Np at 2.18 Å (180° apart) and 4 Rb at 3.08 Å", "O2": "1 Np at 1.91 Å, 1 Sr at 2.45 Å and 4 Rb at 3.09 Å"}, "shortest_distances_of_other_pairs_Å": {"Rb–Sr": 3.77, "Rb–Np": 3.77}, "lowest_mixture_of_other_formulas": [{"formula": "Rb2NpO4", "space_group": "I4/mmm", "share_of_atoms": 0.7, "formation_energy_eV_per_atom": -2.655, "structure_is_from": "the Materials Project"}, {"formula": "SrNpO4", "space_group": "Pbcm", "share_of_atoms": 0.3, "formation_energy_eV_per_atom": -3.217, "structure_is_by_analogy": true}], "energy_above_that_mixture_meV_per_atom": -10}, "notes_on_the_results": {"notes": ["Through its 6 O, Sr shares corners with 6 Np. Through its 6 O, Np shares corners with 2 Sr and 4 Np (Np–O–Np 180°). That count leaves out Rb.", "The relaxed crystal is itself among the listed phases, one from Alexandria.", "Occupations of the f shells' natural orbitals, out of 1 for each spin, with U = 1 eV on Np: Np, majority 1.00, 0.50, 0.29 × 2, 0.15 × 2, 0.10 and minority 0.41, 0.21 × 2, 0.14 × 2, 0.10, 0.00. These 5f orbitals are found without spin–orbit coupling, which would mix them, so the real states are combinations of them.", "The electrons with a U may settle in several states, and this is the lowest that a search found in this cell.", "Whether the band gap is direct is left open, since the calculated cell, of 40 atoms, is nearly 8 copies of a smaller one, whose bands it folds together.", "Its band edges weren't searched for again with spin–orbit coupling, so its gap with that may be too wide."]}, "run_times": {"relaxation_and_ground_state": ["The learned potential PET-OMat, first guess at the structure, which DFT may not use (20 atoms): 8 s on 4 vCPUs (AMD EPYC).", "r²SCAN+U single point, 12 runs: from 6 s (20 atoms, 3×3×3 k-mesh, light settings) to 1.9 min (20 atoms, 108 k-points, spin-polarised) on 4 vCPUs, summing to 8.8 min.", "r²SCAN+U single point, 2 runs (spin-polarised): 16 s (20 atoms, 3×3×3 k-mesh) and 54 s (40 atoms, 54 k-points) on 16 vCPUs (Intel Xeon).", "r²SCAN+U search for the lowest filling of the orbitals, 2 runs (spin-polarised, light settings): 43 s (40 atoms, 4 k-points) and 2.9 min (20 atoms, 2×2×2 k-mesh) on 4 vCPUs (Intel Xeon).", "r²SCAN+U relaxation (20 atoms, 3×3×3 k-mesh, spin-polarised, 4 steps): 29 s on 4 vCPUs (AMD EPYC).", "r²SCAN+U single point with band energies, 3 runs (40 atoms, spin-polarised): from 47 s (3×3×3 k-mesh, bands at 8 k-points) to 1.7 min (54 k-points, bands at 20 k-points) on 16 vCPUs, summing to 3.8 min.", "r²SCAN+U+SOC single point with band energies (40 atoms, 3×3×3 k-mesh, bands at 8 k-points): 9.4 min on 16 vCPUs (Intel Xeon).", "Together these used 4.7 vCPU-hours."]}}